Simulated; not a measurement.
{"fragment": "Ti", "formula": "Ti", "face": "C54-TiSi₂(111)", "about": "Part of a network of reactions for the thermal atomic layer deposition of TiSi2 on itself. The slab was cut from the crystal at rev-vdW-DF2's lattice (a = 4.805, b = 8.267, c = 8.541 Å), and is 6.9 Å thick, with its lowest 42% of atoms held and Si outermost. In rev-vdW-DF2 it had the lowest surface energy of 26 endings of 9 low-index faces that aren't polar, each in its smallest cell, at chemical potentials midway between those of the film's equilibria with its two neighbouring solids. In rev-vdW-DF2's tests of this slab with Cl, CO and an adatom, a finer k-mesh than the energies' moved an energy of adsorption by up to 0.01 eV (1.1%), a wider cell (where the site was the same) by 0.006 eV (0.5%), and more held layers by 0.04 eV (3.5%), where the percentages are of those energies' mean size. The film is taken to be this form of the crystal, though it may grow in another, or be amorphous.", "method": "Plane-wave PAW DFT. rev-vdW-DF2 made the structures and vibrations, from starts that learned potentials proposed, and r²SCAN+rVV10, optB88-vdW and RPBE are single points on those structures. optB88-vdW is close kin to rev-vdW-DF2, so their agreement shows little, and RPBE has no dispersion, so it binds large fragments too weakly. A star marks what is adsorbed. Each fragment is alone in its cell on a clean face, where a film that grows is crowded and rough. Energies are electronic, with no zero-point energy unless they say so. The slab is Ti24Si48, with its lowest 30 atoms held, in a cell of 1.36 nm² by 22.5 Å, with a dipole correction. Its k-mesh is 2×2 shifted for structures and 3×3 for energies, which are extrapolated from a Gaussian smearing of 0.2 eV. Each energy had a search for lower electronic states. rev-vdW-DF2's also tested for a magnet, and the other methods have spin only where it found one. Free molecules and solids were relaxed in rev-vdW-DF2 too, in cells and meshes of their own, and each method has one cutoff for them and the slab. Atoms count as bonded within 1.22 times the sum of their covalent radii plus 0.1 Å, and hollows of different stacking aren't told apart. Wavenumbers are with the slab held still, so by the reduced mass the stretch of a bond to one of its atoms is too low, by up to about half where that atom is much the lighter.", "search": "The learned potential PET-MAD relaxed 32 starts, which were made by docking it at random sites. Another learned potential relaxed 48 more starts. DFT relaxed 2 of the proposed structures.", "known_errors": ["Against 9 binding energies of H, O and small molecules on Ru, Rh and Ir, derived from measurements, the mean absolute error was 0.33 eV (29% of the mean size) in rev-vdW-DF2, 0.49 (43%) in r²SCAN+rVV10, 0.33 (29%) in optB88-vdW and 0.29 (25%) in RPBE. In rev-vdW-DF2, all of them were too strong. RPBE's error is mostly that of NH₃ and two alkanes, which it binds too weakly or not at all. In rev-vdW-DF2, 7 differences between them of over 0.2 eV (0.61 on average) were 25% off, and 100% had the right sign. So rev-vdW-DF2 missed our pass mark (0.2 eV and 25%, with differences under 50% off and 85% right in sign). Trends between faces are barely tested. No measured case had a halogen, a precursor or a large ligand, or was on Mo or a compound.", "A random 75 early fragments were searched again, about three times as hard and from another seed. In rev-vdW-DF2 that found a state over 0.1 eV lower (3% of a mean formation energy) in 6 of them, by at most 0.8 eV. The larger ones among them had had about 50 to 65 starts on PET-MAD, where later ones have 112."], "formation_energy_eV": {"reaction": "Ti(solid) → Ti*", "rev-vdW-DF2": -0.23, "r²SCAN+rVV10": -0.38, "optB88-vdW": -0.22, "RPBE": -0.28, "range": "0.16 eV, 58% of their mean size (0.16 eV without RPBE)", "signs": "agree"}, "in_rev-vdW-DF2": {"bonded": "Ti to 4 Si and 2 Ti", "bonds_to_the_slab_Å": {"Ti1–Ti(s)": [2.51, 3.25], "Ti1–Si(s)": [2.56, 2.57, 2.66, 2.69]}, "bader_charge_e": 0.96, "work_function_eV": {"clean": 4.68, "with_it": 4.39}, "d_band_centre_of_the_bonded_atoms_when_clean_eV": 1.08, "moment_of_the_cell_μB": 0.78, "largest_move_of_a_slab_atom_Å": 0.17, "wavenumbers_cm-1": "179 196 215", "poses_and_their_eV_above_it_on_the_structures_mesh": [["Ti to 4 Si and 2 Ti", 0.0], ["Ti to 3 Si and 1 Ti", 1.38]], "structure_Å": "Ti1 0.00 0.00 0.56; Ti(s) -0.16 0.10 -1.94; Ti(s) 2.79 -0.61 -1.00; Si(s) -1.15 -2.13 -0.53; Si(s) 1.64 1.66 -0.50; Si(s) 1.20 -2.35 0.05; Si(s) -1.97 1.57 0.07"}, "run_times": ["a search for a fragment's poses with the learned potential PET-MAD (73 atoms): 77 s on 16 vCPUs (AMD EPYC).", "relaxations with a learned potential, and not DFT (73 atoms): 6 s on one shared H100.", "rev-vdW-DF2 relaxation of a slab, 3 runs (72 to 73 atoms): 25 to 141 s each on 16 vCPUs (AMD EPYC).", "rev-vdW-DF2 single point on a slab, with a search for lower electronic states, 3 runs (72 to 73 atoms): 15 to 237 s each on 16 vCPUs (AMD EPYC).", "r²SCAN+rVV10 single point on a slab, with a search for lower electronic states, 2 runs (72 to 73 atoms): 68 to 261 s each on 16 vCPUs (AMD EPYC).", "optB88-vdW single point on a slab, with a search for lower electronic states, 2 runs (72 to 73 atoms): 23 to 144 s each on 16 vCPUs (AMD EPYC).", "RPBE single point on a slab, with a search for lower electronic states, 2 runs (72 to 73 atoms): 31 to 140 s each on 16 vCPUs (AMD EPYC).", "rev-vdW-DF2 force constants of an adsorbate by finite differences in the DFT code (73 atoms): 108 s on 16 vCPUs (AMD EPYC)."]}